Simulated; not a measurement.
{"formula": "SrCuScSe3", "space_group": "Cmcm", "property": "electronic permittivity and Born charges", "method": {"name": "HSE06 perturbation theory, with the ions held, on the structure from r²SCAN", "program": "dft", "known_error": "In our tests of HSE06 on 19 crystals without moments, the electronic permittivity was typically 2% from the measured one, and at worst 35% too low."}, "notes": ["The indices and the reflectance, at normal incidence, hold well below the gap and above the vibrations, and the polarisability is by Clausius and Mossotti's relation. A single permittivity is a mean over directions, and the single index and the reflectance follow from the mean electronic permittivity. The principal indices are listed lowest first, and the birefringence is their spread.", "Tensors have x along a and y in the plane of a and b, and a Born tensor is that of the atom at its site's listed position, with a row for each direction of the field. An element's sites are numbered in the structure's order.", "The structure's stability wasn't tested in HSE06.", "The remaining notes are on the crystal's structure and ground state.", "r²SCAN puts Cu's and Ag's filled d levels too high, so such a compound's gap is typically 0.6 to 1.1 eV too narrow, and can close."], "caution": "Some of these results are doubtful; see the notes after them.", "structure": {"cell": {"a": 3.987, "b": 13.438, "c": 10.186}, "sites": [["Sr", "4c", 0, 0.2484, 0.25], ["Cu", "4c", 0, 0.5296, 0.25], ["Sc", "4a", 0, 0, 0], ["Se", "4c", 0, 0.9249, 0.25], ["Se", "8f", 0, 0.366, 0.5573]], "relaxed_in": "r²SCAN", "starting_structure": "a calculated one, made by putting other elements into a structure from the Materials Project or the Crystallography Open Database and relaxing it with the learned potential PET-OMat"}, "values": {"electronic_permittivity": 7.05, "refractive_index": 2.66, "principal_refractive_indices": [2.506, 2.719, 2.737], "birefringence": 0.231, "reflectance_below_the_gap": 0.205, "electronic_polarisability_Å3_per_formula_unit": 21.8, "electronic_permittivity_tensor": [[7.39, 0, 0], [0, 6.28, 0], [0, 0, 7.49]], "born_charges_e": [{"site": "Sr", "mean": 2.86, "tensor": [[2.5, 0, 0], [0, 3.51, 0], [0, 0, 2.59]]}, {"site": "Cu", "mean": 0.43, "tensor": [[0.47, 0, 0], [0, 0.41, 0], [0, 0, 0.42]]}, {"site": "Sc", "mean": 3.81, "tensor": [[4.6, 0, 0], [0, 2.28, 0.16], [0, 0.04, 4.56]]}, {"site": "Se1", "mean": -2.32, "tensor": [[-1.85, 0, 0], [0, -1.84, 0], [0, 0, -3.27]]}, {"site": "Se2", "mean": -2.4, "tensor": [[-2.86, 0, 0], [0, -2.18, 0.22], [0, 0.35, -2.15]]}]}, "ground_state": {"method": "r²SCAN", "program": "dft", "energy_above_hull_meV_per_atom": 0, "magnetic_order": "none"}, "notes_on_the_results": {"notes": ["Those differ slightly, which adds to the error of any difference between the runs, and can by itself fail a check.", "The field's k-mesh was a little too coarse. So HSE06's response is corrected by two thirds of the change that r²SCAN shows from that mesh to a converged one, since HSE06's electronic permittivity changed by about that share in our tests. Uncorrected, the mean electronic permittivity is 6.93.", "Where the gap without exact exchange is narrow or closed, as it is here, HSE06's electronic permittivity can be far off."]}, "run_times": {"this_property": ["HSE06 single point (12 atoms, 48 k-points): 26 s on 16 vCPUs (AMD EPYC).", "HSE06 DFPT permittivity and Born charges with their ground state (12 atoms, 48 k-points): 26 min on 32 vCPUs (AMD EPYC).", "r²SCAN DFPT permittivity and Born charges with their ground state (12 atoms, 48 k-points): 3.0 min on 16 vCPUs (AMD EPYC).", "r²SCAN DFPT permittivity and Born charges with their ground state (12 atoms, 96 k-points, further k-points of its own for the field's response): 88 s on 16 vCPUs (AMD EPYC).", "Together these used 15 vCPU-hours."]}}